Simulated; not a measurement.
{"formula": "MgSnF4", "space_group": "P-1", "property": "Seebeck coefficient against doping and temperature", "of": {"carriers": "holes"}, "method": {"name": "Boltzmann equation at a constant relaxation time, on HSE06's bands with spin–orbit coupling, as our own script fitted them to its levels and r²SCAN's", "program": "The DFT code and BoltzTraP2 26.3.1", "known_error": "In our only tests with gaps over 1 eV in r²SCAN, on three oxides and TiCoSb, whose gaps reach 2.2 eV, it fell short of all 14 measured coefficients, typically by a third."}, "notes": ["BoltzTraP2 interpolated the bands from 420 k-points that symmetry leaves distinct, and misses further points near the edges by about 1 meV.", "Each mass is that of one parabolic band with as many holes and the same conductivity or Seebeck coefficient.", "While one sign of carrier conducts, the coefficient depends on how the relaxation time changes with energy, and not on its length. The second set of values has scattering in proportion to the density of states, which in doped crystals missed measurements by more, nearly always falling short, and sometimes had the wrong sign.", "The highest power factor is sought among the dopings of 10¹⁷ to 10²¹ per cm³ that give the coefficient the carriers' own sign, and leave the Fermi level within 0.5 eV of the gap.", "Doping only moves the Fermi level in the static crystal's bands, which is crude at 10²¹ per cm³. Phonon drag and polarons are left out, and whether the crystal can be so doped or so heated isn't calculated.", "The remaining notes are on the crystal's structure and ground state.", "The gap of a halide in r²SCAN is typically 25 to 35% too narrow, by our tests."], "caution": "Some of these results are doubtful; see the notes after them.", "structure": {"cell": {"a": 4.967, "b": 5.423, "c": 6.6, "alpha": 73.39, "beta": 71.06, "gamma": 89.87}, "sites": [["Mg", "1a", 0, 0, 0], ["Mg", "1e", 0.5, 0.5, 0], ["Sn", "2i", 0.231, 0.7337, 0.5722], ["F", "2i", 0.0183, 0.9669, 0.3066], ["F", "2i", 0.1864, 0.4475, 0.298], ["F", "2i", 0.2425, 0.3382, 0.8856], ["F", "2i", 0.3367, 0.8193, 0.8846]], "relaxed_in": "r²SCAN", "starting_structure": "a calculated one from the Alexandria database"}, "values": {"net_doping_per_cm3": [1e+18, 1e+19, 1e+20, 1e+21], "seebeck_coefficient_microvolt_per_K": {"300 K": [609, 411, 219, 59], "600 K": [685, 487, 290, 105], "900 K": [725, 526, 328, 136]}, "seebeck_coefficient_with_scattering_by_density_of_states_microvolt_per_K": {"300 K": [562, 365, 180, 52], "600 K": [655, 457, 262, 91], "900 K": [700, 501, 305, 118]}, "seebeck_coefficient_by_axis_microvolt_per_K": {"best conducting": {"300 K": [608, 410, 218, 58], "600 K": [684, 486, 289, 104], "900 K": [724, 525, 328, 136]}, "second": {"300 K": [615, 417, 225, 65], "600 K": [694, 496, 299, 112], "900 K": [732, 533, 335, 140]}, "third": {"300 K": [592, 393, 196, 34], "600 K": [652, 453, 255, 73], "900 K": [688, 490, 292, 103]}}, "conductivity_over_relaxation_time_1e18_per_ohm_m_s": {"300 K": [0.018, 0.18, 1.8, 16], "600 K": [0.017, 0.17, 1.7, 15], "900 K": [0.016, 0.16, 1.5, 14]}, "conductivity_over_relaxation_time_by_axis_1e18_per_ohm_m_s": {"best conducting": {"300 K": [0.039, 0.38, 3.8, 34], "600 K": [0.035, 0.35, 3.5, 32], "900 K": [0.033, 0.33, 3.3, 30]}, "second": {"300 K": [0.013, 0.13, 1.3, 13], "600 K": [0.013, 0.13, 1.3, 12], "900 K": [0.012, 0.12, 1.2, 12]}, "third": {"300 K": [0.0025, 0.025, 0.24, 1.3], "600 K": [0.0019, 0.019, 0.18, 1.2], "900 K": [0.0015, 0.015, 0.14, 1.1]}}, "fermi_level_below_the_valence_band_top_eV": {"300 K": [-0.12, -0.06, 0.01, 0.14], "600 K": [-0.29, -0.17, -0.05, 0.13], "900 K": [-0.48, -0.3, -0.12, 0.11]}, "conductivity_mass_in_electron_masses": {"300 K": [1.6, 1.6, 1.6, 1.8], "600 K": [1.7, 1.7, 1.7, 1.9], "900 K": [1.8, 1.8, 1.8, 2.0]}, "seebeck_mass_in_electron_masses": {"300 K": [2.4, 2.4, 2.4, 2.0], "600 K": [2.2, 2.2, 2.2, 1.9], "900 K": [2.0, 2.0, 2.0, 1.8]}, "highest_power_factor_over_relaxation_time_1e10_W_per_m_K2_s": {"300 K": 9.6, "600 K": 20, "900 K": 28}, "doping_at_that_power_factor_per_cm3": {"300 K": 2e+20, "600 K": 4e+20, "900 K": 6e+20}, "seebeck_coefficient_at_that_power_factor_microvolt_per_K": {"300 K": 151, "600 K": 167, "900 K": 173}, "gap_of_these_bands_eV": 4.64}, "ground_state": {"method": "r²SCAN", "program": "dft", "energy_above_hull_meV_per_atom": 27, "magnetic_order": "none"}, "notes_on_the_results": {"notes": ["The bands are r²SCAN's, corrected by a fit to HSE06's own levels at 49 k-points. Near the edges the fit misses a point that is left out of it by about 1 meV, on average.", "The bands have a gap of 4.64 eV, against a gap of 4.02 eV in r²SCAN with spin–orbit coupling.", "Within 0.3 eV of their top, the valence bands have maxima at Γ (one valley).", "The values without an axis are for grains of all orientations side by side. In so low a symmetry the axes are the conductivity's principal ones, which are found anew at each doping and temperature. It can conduct under 5% as well along the third as it does at best, so the coefficient there is of little use.", "The remaining notes are on the crystal's structure and ground state.", "Learned potentials relaxed some other structures of this formula and put them higher, and DFT didn't calculate them, so one may still be lower."]}, "run_times": {"this_property": ["r²SCAN+SOC single point with band energies, 7 runs (12 atoms, 60 k-points): from 6 s (bands at 19 k-points) to 30 s (bands at 104 k-points) on 16 vCPUs, summing to 1.8 min.", "Gaussian-process model of a hybrid's correction to the bands, 3 runs: 1 s each on 4 vCPUs (AMD EPYC), summing to 3 s.", "HSE06+SOC single point with band energies, 2 runs (12 atoms, 36 k-points, light settings): 55 s (bands at 18 k-points) and 60 s (bands at 12 k-points) on 16 vCPUs (AMD EPYC).", "BoltzTraP2, band interpolation and Boltzmann transport (12 atoms, 4 bands, 420 irreducible k-points): 9 s on 4 vCPUs (AMD EPYC).", "BoltzTraP2, band interpolation and search for valleys (12 atoms, 4 bands, 420 irreducible k-points): 7 s on 4 vCPUs (AMD EPYC).", "Together these used 60 vCPU-minutes."]}}